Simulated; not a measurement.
{"material": "amorphous SiO₂/largely crystalline HfO₂ with an oxide layer of 50% Li and 50% Nb", "family": "dipole layers between amorphous silica and largely crystalline hafnia", "design": {"dopant": "Li", "codopant": "Nb", "share": 50}, "added_cations_1e14_per_cm2": {"Li": 3.63, "Nb": 3.63}, "method": "Learned potentials made this structure. NEP89 quenched the two films, and PET-MAD relaxed them, and then, with every mass set to 25 u, melted the middle of the stack at 5000 K, held it at 3200 K for 4.5 ps, cooled it to 1400 K in 9 ps and then to 100 K, and relaxed it. r²SCAN at 500 eV (PAW, Γ point, dipole correction) then relaxed it for up to 12 steps, towards 0.12 eV/Å. Atoms tagged 0 stayed where the potentials put them, and those tagged 2 moved as one body. The undoped stacks' and crystalline oxides' values were calculated beforehand in the DFT code, with the same PAW files. A threshold shift is the vacuum step of a blank, which is the same stack with a layer of HfO₂, less this stack's.", "check_against_measurements": "This method missed its check: for six elements, differences between mean shifts were 0.32 V off, where 0.25 was allowed and predicting no change gives 0.44. That supports a large change's direction, and not its size. The other quantities are unchecked. No measured shift was compared for Li. No measured shift was compared for Nb.", "limits": "There is no silicon channel, gate metal or fixed charge, and the layer was put at the interface by hand. The potentials have no explicit long-range electrostatics. PET-MAD's energies favour large dipoles more than r²SCAN's do, so it probably exaggerates differences between layers. The slab's free faces can set its gap. The melt's height is fixed by an assumed volume for each oxide, which the added thickness mostly repeats.", "note": "This is one small glass. Its step scatters from glass to glass by 0.6 to 1.2 V, depending on the layer, so only the mean of many is a prediction. A state's shares are as the DFT code divides it among the atoms, and another division would give other shares.", "zero_of_the_shifts": "The blank only adds HfO₂ to HfO₂, which should shift nothing, yet its vacuum step lies 0.26 ± 0.05 V from that of the stack with no layer, for an unknown cause. So the zero of these shifts is unsure by about that much, and those from the blank were mostly more negative than the measured ones.", "threshold_shift_of_all_cells_V": {"mean": -0.575, "standard_error": 0.079, "cells": 125, "mean_from_the_stack_with_no_layer": -0.315}, "r2SCAN": {"vacuum_step_hafnia_less_silica_eV": -0.762, "slab_gap_eV": 2.751, "highest_filled_state_shares": {"O": 0.96, "Si": 0.0, "Hf": 0.04, "Li": 0.0, "Nb": 0.0}, "lowest_empty_state_shares": {"O": 0.32, "Si": 0.0, "Hf": 0.03, "Li": 0.0, "Nb": 0.64}, "threshold_shift_V": -0.589, "largest_force_left_eV_per_angstrom": 0.929, "dopants": {"Li": {"effective_coordination_number": 3.83, "oxygen_bond_angstrom": 2.005, "share_of_its_oxygens_on_Si": 0.23, "share_of_its_oxygens_on_Hf": 0.77}, "Nb": {"effective_coordination_number": 4.63, "oxygen_bond_angstrom": 1.908, "share_of_its_oxygens_on_Si": 0.31, "share_of_its_oxygens_on_Hf": 0.5}}, "Si_O_Si_bridges": 44, "oxygens_on_one_Si": 9, "O_O_bonds": 0}, "structure_from_the_learned_potentials": {"cell_angstrom": [10.5, 10.5, 28.0], "elements": "O O O O Si O O Si O Si O Si O O O O O Si Si O O Si Si Si O Si O O O Si O O O Si Si O O O Si O Si O O Si O Si O O Si O O O O O Si O O O O O O Si O Si Si O O O Si O O Si O O Hf O O O O O Hf O Hf Hf O O O Hf Hf O Hf Hf O O Hf Hf O O O O O O O O O Hf O O Hf Hf O O O O O O O Hf O O O Hf Hf Hf O Hf Hf O O O Hf O O O Hf O O O Hf O Hf O Hf O Li Li O O Nb O O O Nb O Nb O O O Li Li O Nb O O", "tags": "11101010110011101010101001111111010100000111000000000001100111001111000111221212221211212222211111112212122121221211212111211122221221122111212211111111111111111111", "positions_angstrom": [[1.652, 6.817, 9.621], [0.823, 1.729, 14.866], [8.792, 10.319, 10.947], [5.884, 2.443, 5.373], [0.643, 1.598, 11.281], [0.564, 1.267, 5.288], [7.041, 1.587, 11.914], [8.22, 1.629, 8.173], [7.968, 8.479, 9.419], [2.996, 5.971, 10.011], [4.979, 0.571, 7.138], [3.121, 4.092, 7.556], [4.715, 0.607, 12.514], [0.175, 8.989, 9.544], [9.348, 7.774, 11.488], [8.508, 2.124, 5.133], [6.497, 4.764, 14.447], [9.2, 8.319, 5.75], [1.483, 8.292, 8.887], [8.0, 7.351, 5.144], [5.587, 0.715, 9.869], [5.835, 0.018, 8.391], [4.747, 0.41, 14.181], [1.862, 1.843, 8.65], [3.276, 1.653, 5.504], [4.24, 8.062, 8.827], [8.306, 2.112, 9.68], [3.362, 4.957, 8.85], [9.504, 5.28, 12.245], [8.73, 6.281, 11.205], [9.376, 5.733, 15.074], [8.688, 6.108, 9.543], [7.012, 6.582, 7.421], [9.816, 4.735, 13.783], [3.934, 6.487, 6.043], [2.936, 9.004, 9.134], [9.583, 1.3, 7.37], [5.411, 6.386, 5.348], [4.66, 1.943, 6.323], [0.157, 7.94, 5.101], [6.974, 6.236, 5.82], [0.954, 0.244, 12.151], [2.992, 2.314, 9.737], [8.418, 1.379, 11.095], [1.915, 0.639, 7.558], [9.534, 1.0, 5.766], [1.792, 3.168, 7.688], [2.84, 7.321, 5.183], [8.152, 7.243, 8.381], [7.395, 0.229, 7.985], [2.162, 9.77, 5.297], [4.149, 7.168, 7.484], [7.429, 4.682, 5.501], [3.195, 5.057, 6.268], [1.643, 8.293, 5.68], [4.811, 2.892, 11.198], [4.249, 7.021, 10.095], [9.048, 9.944, 5.499], [7.467, 2.858, 7.415], [4.516, 6.119, 13.064], [2.846, 4.93, 11.255], [5.477, 1.431, 11.338], [4.41, 3.12, 7.412], [1.981, 0.748, 5.913], [3.159, 3.179, 11.248], [0.627, 1.42, 9.664], [5.536, 8.962, 8.625], [1.628, 2.75, 11.714], [7.337, 3.072, 5.807], [9.196, 7.953, 7.353], [1.437, 8.235, 7.277], [9.25, 8.918, 10.328], [1.595, 7.1, 16.51], [0.677, 8.56, 19.209], [2.228, 0.534, 22.471], [0.476, 6.933, 22.895], [3.934, 8.324, 19.287], [2.232, 9.781, 20.887], [10.25, 0.576, 18.454], [5.729, 9.788, 20.884], [9.227, 0.536, 22.469], [5.728, 7.262, 21.084], [9.331, 9.24, 18.533], [5.728, 0.538, 22.468], [1.38, 4.172, 16.775], [9.193, 4.354, 17.503], [5.728, 2.011, 21.078], [5.613, 9.485, 18.737], [7.479, 8.375, 21.367], [7.479, 4.493, 22.84], [5.728, 5.788, 22.472], [0.48, 3.121, 21.369], [3.98, 4.492, 22.844], [0.449, 3.126, 19.279], [7.529, 7.711, 16.462], [2.288, 7.456, 18.434], [7.028, 7.678, 14.426], [3.518, 5.694, 18.155], [6.818, 5.806, 16.818], [3.823, 1.484, 14.987], [0.478, 4.491, 22.841], [9.229, 7.256, 21.075], [2.496, 9.318, 17.34], [7.481, 6.935, 22.894], [7.5, 8.683, 19.263], [7.479, 3.125, 21.366], [2.228, 7.254, 21.081], [9.249, 7.18, 17.646], [3.977, 8.373, 21.371], [9.245, 2.386, 18.375], [7.479, 9.743, 22.842], [0.477, 9.74, 22.838], [7.48, 2.828, 19.262], [2.228, 2.004, 21.08], [6.52, 0.607, 18.022], [8.298, 2.169, 16.6], [3.976, 6.934, 22.899], [5.617, 2.264, 18.6], [9.23, 2.007, 21.08], [0.968, 4.632, 13.882], [4.171, 0.57, 18.933], [2.13, 4.087, 18.698], [3.978, 3.124, 21.369], [7.817, 4.015, 16.018], [2.264, 7.069, 13.774], [2.229, 0.202, 18.671], [2.228, 5.784, 22.473], [5.728, 4.54, 20.886], [3.978, 1.684, 22.895], [3.98, 9.742, 22.844], [2.367, 2.591, 15.714], [7.477, 1.685, 22.893], [9.226, 9.784, 20.884], [5.877, 8.442, 17.097], [4.823, 5.374, 16.705], [9.229, 4.534, 20.883], [0.478, 1.682, 22.899], [3.92, 3.23, 19.26], [0.063, 5.794, 16.825], [3.483, 4.472, 15.331], [9.228, 5.787, 22.467], [8.88, 3.483, 14.245], [0.479, 8.37, 21.366], [2.231, 4.533, 20.888], [7.346, 0.487, 16.327], [7.835, 1.662, 13.908], [3.374, 3.452, 13.016], [6.288, 0.419, 14.636], [6.295, 6.236, 13.423], [3.939, 9.476, 14.433], [7.182, 6.214, 11.752], [4.18, 7.013, 15.717], [0.299, 0.178, 13.965], [2.278, 1.9, 17.562], [2.869, 5.094, 13.627], [0.938, 5.856, 18.759], [9.008, 0.072, 13.943], [5.738, 3.472, 16.974], [9.459, 5.821, 19.443], [7.435, 9.577, 14.011], [8.52, 9.457, 16.718], [2.763, 8.162, 15.158], [1.07, 9.274, 14.833], [9.668, 2.066, 11.84]]}, "structure_after_r2SCAN": {"cell_angstrom": [10.5, 10.5, 28.0], "elements": "O O O O Si O O Si O Si O Si O O O O O Si Si O O Si Si Si O Si O O O Si O O O Si Si O O O Si O Si O O Si O Si O O Si O O O O O Si O O O O O O Si O Si Si O O O Si O O Si O O Hf O O O O O Hf O Hf Hf O O O Hf Hf O Hf Hf O O Hf Hf O O O O O O O O O Hf O O Hf Hf O O O O O O O Hf O O O Hf Hf Hf O Hf Hf O O O Hf O O O Hf O O O Hf O Hf O Hf O Li Li O O Nb O O O Nb O Nb O O O Li Li O Nb O O", "tags": "11101010110011101010101001111111010100000111000000000001100111001111000111221212221211212222211111112212122121221211212111211122221221122111212211111111111111111111", "positions_angstrom": [[1.598, 6.79, 9.612], [1.182, 1.558, 14.483], [8.688, 10.316, 10.898], [5.884, 2.443, 5.373], [0.67, 1.499, 11.221], [0.564, 1.267, 5.288], [7.07, 1.706, 11.849], [8.22, 1.629, 8.173], [7.896, 8.453, 9.418], [2.938, 5.923, 10.02], [4.979, 0.571, 7.138], [3.121, 4.092, 7.556], [4.887, 0.418, 12.331], [0.115, 8.977, 9.509], [9.294, 7.813, 11.485], [8.508, 2.124, 5.133], [6.66, 4.651, 14.362], [9.2, 8.319, 5.75], [1.442, 8.268, 8.89], [8.0, 7.351, 5.144], [5.627, 0.832, 9.787], [5.835, 0.018, 8.391], [5.163, 0.183, 13.948], [1.862, 1.843, 8.65], [3.276, 1.653, 5.504], [4.189, 8.05, 8.845], [8.362, 2.154, 9.655], [3.37, 4.973, 8.828], [9.89, 5.335, 12.053], [8.896, 6.254, 11.135], [9.479, 5.894, 14.838], [8.815, 6.14, 9.479], [7.012, 6.582, 7.421], [10.074, 4.871, 13.62], [3.934, 6.487, 6.043], [2.884, 8.992, 9.152], [9.583, 1.3, 7.37], [5.411, 6.386, 5.348], [4.66, 1.943, 6.323], [0.157, 7.94, 5.101], [6.974, 6.236, 5.82], [0.995, 0.047, 11.906], [2.961, 2.308, 9.763], [8.427, 1.399, 11.056], [1.915, 0.639, 7.558], [9.534, 1.0, 5.766], [1.792, 3.168, 7.688], [2.84, 7.321, 5.183], [8.152, 7.243, 8.381], [7.395, 0.229, 7.985], [2.162, 9.77, 5.297], [4.149, 7.168, 7.484], [7.429, 4.682, 5.501], [3.195, 5.057, 6.268], [1.643, 8.293, 5.68], [4.75, 2.867, 11.276], [4.174, 7.004, 10.103], [9.048, 9.944, 5.499], [7.467, 2.858, 7.415], [4.681, 5.747, 12.586], [2.735, 4.84, 11.207], [5.522, 1.465, 11.276], [4.41, 3.12, 7.412], [1.981, 0.748, 5.913], [3.108, 3.166, 11.323], [0.594, 1.443, 9.612], [5.473, 8.987, 8.682], [1.659, 2.573, 11.811], [7.337, 3.072, 5.807], [9.196, 7.953, 7.353], [1.437, 8.235, 7.277], [9.193, 8.923, 10.296], [2.145, 6.722, 16.094], [1.178, 8.342, 18.75], [2.67, 0.24, 22.023], [0.918, 6.639, 22.447], [4.322, 8.07, 18.856], [2.674, 9.487, 20.439], [10.609, 0.26, 17.952], [6.171, 9.494, 20.435], [9.669, 0.241, 22.021], [6.17, 6.967, 20.636], [9.766, 8.909, 18.124], [6.17, 0.244, 22.02], [1.74, 3.812, 16.452], [9.662, 4.074, 17.103], [6.17, 1.717, 20.63], [6.052, 9.09, 18.253], [7.921, 8.081, 20.919], [7.921, 4.198, 22.392], [6.17, 5.493, 22.024], [0.922, 2.826, 20.921], [4.422, 4.198, 22.396], [0.909, 2.807, 18.854], [8.055, 7.308, 16.065], [2.715, 7.109, 18.063], [7.257, 7.524, 14.125], [3.989, 5.453, 17.85], [7.361, 5.476, 16.726], [4.278, 1.214, 14.8], [0.92, 4.196, 22.392], [9.671, 6.962, 20.626], [3.032, 8.957, 16.831], [7.923, 6.641, 22.446], [7.918, 8.38, 18.829], [7.921, 2.831, 20.918], [2.67, 6.959, 20.633], [9.786, 6.911, 17.293], [4.419, 8.079, 20.923], [9.712, 2.086, 17.933], [7.921, 9.448, 22.394], [0.919, 9.446, 22.39], [7.921, 2.447, 18.809], [2.67, 1.709, 20.632], [6.813, 0.234, 17.46], [8.69, 1.886, 16.184], [4.418, 6.639, 22.451], [6.036, 1.909, 18.174], [9.672, 1.712, 20.632], [1.156, 4.904, 14.098], [4.591, 0.231, 18.538], [2.584, 3.783, 18.289], [4.42, 2.83, 20.921], [8.127, 3.772, 15.79], [2.552, 7.063, 13.396], [2.708, -0.133, 18.233], [2.67, 5.49, 22.025], [6.17, 4.245, 20.437], [4.42, 1.389, 22.447], [4.422, 9.448, 22.396], [2.807, 2.404, 15.296], [7.919, 1.391, 22.445], [9.668, 9.49, 20.436], [6.209, 7.769, 16.758], [5.362, 5.233, 16.44], [9.671, 4.239, 20.435], [0.92, 1.388, 22.45], [4.356, 2.899, 18.817], [0.528, 5.466, 16.347], [3.925, 4.2, 15.323], [9.67, 5.492, 22.018], [9.198, 3.562, 14.014], [0.921, 8.076, 20.918], [2.673, 4.238, 20.44], [7.833, 0.162, 15.914], [8.22, 1.475, 13.858], [3.324, 3.43, 13.125], [6.716, 0.203, 14.289], [6.369, 6.079, 13.294], [4.452, 9.208, 14.223], [7.407, 5.933, 11.728], [4.536, 6.511, 14.983], [0.581, -0.028, 13.774], [2.682, 1.53, 17.116], [3.278, 5.199, 13.748], [1.369, 5.553, 18.323], [9.31, -0.141, 13.866], [6.164, 3.24, 16.647], [9.864, 5.474, 18.919], [7.765, 9.317, 13.616], [8.85, 9.102, 16.349], [3.093, 8.083, 14.872], [1.492, 9.108, 14.641], [9.714, 1.955, 11.825]]}, "run_times": ["melt and quench of 2 cells with the learned potential PET-MAD, 64 runs (164 atoms): 2,127 to 5,883 s each on 4 vCPUs (AMD EPYC, Intel Xeon).", "r²SCAN relaxation, 125 runs (164 atoms): 100 to 627 s each on 16 vCPUs (AMD EPYC, Intel Xeon).", "HSE06 single point, 4 runs (164 atoms): 667 to 823 s each on 16 vCPUs (AMD EPYC, Intel Xeon)."]}